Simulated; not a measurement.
{"formula": "Ag2CuPSe4", "space_group": "I-4", "property": "dielectric response", "method": {"name": "r²SCAN perturbation theory, at 0 K", "program": "dft", "known_error": "In our tests against measurements, in r²SCAN, electronic permittivities over 5, in transition metals' compounds, were typically 16% too high (12 crystals)."}, "notes": ["In our tests on crystals that have gaps under 1.5 eV and no Pb or Bi, the electronic permittivity was up to 40% off.", "Our six compounds of Cu had electronic permittivities 15 to 38% too high.", "The indices and the reflectance, at normal incidence, hold well below the gap and above the vibrations, and the polarisability is by Clausius and Mossotti's relation. A single permittivity is a mean over directions, and the single index and the reflectance follow from the mean electronic permittivity. The principal indices are listed lowest first, and the birefringence is their spread.", "Tensors have x along a and y in the plane of a and b, and a Born tensor is that of the atom at its site's listed position, with a row for each direction of the field. An element's sites are numbered in the structure's order.", "The listed frequencies are harmonic, at Γ and transverse, with each degenerate set given once, and a negative one is imaginary. Stability away from Γ wasn't calculated.", "The remaining notes are on the crystal's structure and ground state.", "r²SCAN puts Cu's and Ag's filled d levels too high, so such a compound's gap is typically 0.6 to 1.1 eV too narrow, and can close."], "caution": "Some of these results are doubtful; see the notes after them.", "structure": {"cell": {"a": 5.94, "c": 10.575}, "sites": [["Ag", "2a", 0, 0, 0], ["Ag", "2c", 0, 0.5, 0.25], ["Cu", "2b", 0, 0, 0.5], ["P", "2d", 0, 0.5, 0.75], ["Se", "8g", 0.202, 0.2648, 0.6273]], "relaxed_in": "r²SCAN", "starting_structure": "a calculated one from the Alexandria database"}, "values": {"static_permittivity": null, "electronic_permittivity": 10.2, "ionic_permittivity": null, "refractive_index": 3.19, "principal_refractive_indices": [3.183, 3.183, 3.218], "birefringence": 0.034, "reflectance_below_the_gap": 0.274, "electronic_polarisability_Å3_per_formula_unit": 33.6, "static_permittivity_tensor": null, "electronic_permittivity_tensor": [[10.1, 0, 0], [0, 10.1, 0], [0, 0, 10.4]], "born_charges_e": [{"site": "Ag1", "mean": 1.21, "tensor": [[1.25, -0.19, 0], [0.19, 1.25, 0], [0, 0, 1.13]]}, {"site": "Ag2", "mean": 1.27, "tensor": [[1.51, 0.05, 0], [-0.05, 1.51, 0], [0, 0, 0.79]]}, {"site": "Cu", "mean": 0.96, "tensor": [[1.02, 0.51, 0], [-0.51, 1.02, 0], [0, 0, 0.83]]}, {"site": "P", "mean": 2.52, "tensor": [[2.51, 0.12, 0], [-0.12, 2.51, 0], [0, 0, 2.55]]}, {"site": "Se", "mean": -1.49, "tensor": [[-1.67, 0.49, 0.35], [0.74, -1.47, -0.3], [0.59, -0.32, -1.33]]}], "infrared_active_frequencies_cm-1": [-12, 44, 59, 81, 116, 130, 155, 161, 192, 204, 361, 366], "permittivity_that_each_adds": null, "other_optical_frequencies_cm-1": [148, 165, 207], "highest_polar_longitudinal_frequency_cm-1": 376}, "ground_state": {"method": "r²SCAN", "program": "dft", "energy_above_hull_meV_per_atom": 13, "magnetic_order": "none"}, "notes_on_the_results": {"notes": ["The least direct gap is only 0.64 eV in r²SCAN, whose gaps are usually too narrow, so the electronic permittivity and the figures that follow from it may be too large. In our tests r²SCAN's ε∞ was 7% above measurement in GaAs, but 29% in Cu₂O, whose band edge has d states.", "The static permittivity is too unsure to count as a result. A polar vibration, at 12i cm⁻¹, is too near zero to tell whether the crystal would distort, since for such a vibration a real frequency under 20 cm⁻¹ can't be told from an imaginary one. From the electrons and the real vibrations alone, the static permittivity would be 12.7 in the plane of a and b and 12.0 along c, with a mean of 12.5.", "The lowest optical vibration's kinetic energy is 59% Ag and 33% Se, and the highest one's 84% P and 15% Se.", "By site, the lowest vibration's kinetic energy is 37% Ag2, 33% Se and 22% Ag1."]}, "run_times": {"this_property": ["r²SCAN DFPT Γ-point phonons, permittivity and Born charges with their ground state (8 atoms, 200 k-points, further k-points of its own for the field's response): 97 s on 16 vCPUs (AMD EPYC).", "r²SCAN DFPT Γ-point phonons with their ground state (8 atoms, 800 k-points): 2.3 min on 16 vCPUs (AMD EPYC).", "Together these used 63 vCPU-minutes."]}}